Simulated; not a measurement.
{"material": "amorphous Al₂Si₂O₇ on 4H-SiC", "family": "amorphous insulators on GaN and silicon carbide", "design": {"channel": "4H-SiC", "host": "Al", "guest": "Si", "share": 0.5, "nitrogen": 0}, "what": "one periodic stack of amorphous Al₂Si₂O₇ and 4H-SiC(0001), with two interfaces", "formula": "Al20C120H24O82Si140", "method": "Quenched from the melt with the learned potential PET-MAD, and partly relaxed in r²SCAN with the channel's inner planes held. The barriers use this stack's line-up, HSE06 edges for the channel, and dielectric-dependent PBE0 edges for the vibrating glass. The channel is two mirrored halves, whose backs are capped with hydrogen and face each other across a gap.", "check_against_measurements": {"summary": "Barriers for holes were compared with 18 photoemission values from three groups, mostly of simple oxides on GaN. A change of insulator within one group's values was 0.63 eV off, against 1.03 eV for predicting no change, but among the metal oxides alone it was hardly better than predicting no change. Barriers for electrons failed the same check (1.6 eV off, no better than no change), and oxynitrides, the interface's own dipole and the other properties are unchecked.", "properties": {"barrier for holes": {"bar": "missed, with an error in a change of 0.63 eV, where 0.5 was allowed and predicting no change gives 1.03", "least_change_taken_as_resolved": "0.65 eV"}}, "failed": {"barrier for electrons": "an error in a change of 1.63 eV, against a bar of 0.50 and 1.60 for predicting no change"}}, "known_limit": "Against 12 measured cases on GaN and SiC, ten of this method's conduction edges were within about 0.8 eV, as often high as low. MgO's was about 3 eV too low, and that of an oxide of Al and Ti 1.5 eV too high. So a change in the barrier for electrons between insulators was no better than predicting none.", "caveats": ["By our own rule, a cell is partly crystallised if its cations' strongest Bragg peak is over half a perfect crystal's. Glassy ones have 0.15 to 0.4 of it, and some lie between.", "The hybrid's gaps of these glasses can miss those of real films by about 2 eV either way. Silica's is 9.9 eV against a measured 8.9 (Afanas'ev and Stesmans, 2000), and MgO's barriers on GaN are 2.3 eV for holes and 0.1 for electrons, against a measured 1.2 and 2.8 (Supardan and colleagues, 2019)."], "against_photoemission": "This very pair wasn't compared. In the check's Al₂O₃ on 4H-SiC, the insulator's conduction edge over the channel's valence edge is 0.82 eV below one group's measured value, and the barrier for holes is 0.71 eV above one group's measured value. In the check's Al₂Hf₂O₇ on 4H-SiC, the insulator's conduction edge over the channel's valence edge is 0.24 eV below one group's measured value, and the barrier for holes is 1.01 eV above one group's measured value. In the check's SiO₂ on 4H-SiC, the insulator's conduction edge over the channel's valence edge is 0.13 eV above one group's measured value, and the barrier for holes is 0.88 eV above one group's measured value. This design may miss by another amount.", "quench_ps": 13.8, "partly_crystallised": false, "strongest_bragg_peak_of_the_cations": 0.232, "barriers_ev": {"electrons": 2.249, "holes": 3.169}, "r2scan_gap_at_one_k_point_ev": 2.748, "largest_force_left_ev_angstrom": 0.125, "structure_from_learned_potential": {"lattice_angstrom": [[9.228, 5.328, 0.0], [-9.228, 5.328, 0.0], [0.0, 0.0, 44.677]], "sites_fractional": [["Si", 0.9969, 0.4983, 0.6137], ["Si", 0.1634, 0.8372, 0.6133], ["Si", 0.0006, 0.9973, 0.6131], ["Si", 0.1605, 0.342, 0.6149], ["Si", 0.3327, 0.6769, 0.6137], ["Si", 0.3361, 0.1728, 0.6125], ["Si", 0.497, 0.5079, 0.6142], ["Si", 0.6698, 0.8399, 0.6141], ["Si", 0.5005, 0.0064, 0.6124], ["Si", 0.6666, 0.3359, 0.6132], ["Si", 0.827, 0.6628, 0.6134], ["Si", 0.8346, 0.1668, 0.6129], ["C", 0.1646, 0.6698, 0.6001], ["C", 0.3317, 0.0026, 0.5987], ["C", 0.1662, 0.1722, 0.6014], ["C", 0.3299, 0.5061, 0.6003], ["C", 0.5025, 0.8391, 0.6], ["C", 0.5013, 0.3412, 0.5994], ["C", 0.6646, 0.6715, 0.5996], ["C", 0.8351, 0.0001, 0.5992], ["C", 0.6679, 0.1699, 0.5988], ["C", 0.8321, 0.5, 0.5994], ["C", 0.9962, 0.8307, 0.5987], ["C", 0.9967, 0.3342, 0.5983], ["Si", 0.1662, 0.667, 0.5574], ["Si", 0.3329, 0.0003, 0.5568], ["Si", 0.1665, 0.168, 0.5578], ["Si", 0.3324, 0.501, 0.5576], ["Si", 0.5007, 0.8341, 0.5572], ["Si", 0.5005, 0.3352, 0.5572], ["Si", 0.6663, 0.6678, 0.5573], ["Si", 0.8334, 0.9993, 0.557], ["Si", 0.6671, 0.1675, 0.5569], ["Si", 0.833, 0.4996, 0.5571], ["Si", 0.9991, 0.8325, 0.5569], ["Si", 0.9994, 0.3334, 0.5568], ["C", 0.1667, 0.5, 0.5431], ["C", 0.3333, 0.8333, 0.5431], ["C", 0.1667, 1.0, 0.5431], ["C", 0.3333, 0.3333, 0.5431], ["C", 0.5, 0.6667, 0.5431], ["C", 0.5, 0.1667, 0.5431], ["C", 0.6667, 0.5, 0.5431], ["C", 0.8333, 0.8333, 0.5431], ["C", 0.6667, 1.0, 0.5431], ["C", 0.8333, 0.3333, 0.5431], ["C", 0.0, 0.6667, 0.5431], ["C", 0.0, 0.1667, 0.5431], ["Si", 0.1667, 0.5, 0.5007], ["Si", 0.3333, 0.8333, 0.5007], ["Si", 0.1667, 1.0, 0.5007], ["Si", 0.3333, 0.3333, 0.5007], ["Si", 0.5, 0.6667, 0.5007], ["Si", 0.5, 0.1667, 0.5007], ["Si", 0.6667, 0.5, 0.5007], ["Si", 0.8333, 0.8333, 0.5007], ["Si", 0.6667, 1.0, 0.5007], ["Si", 0.8333, 0.3333, 0.5007], ["Si", 0.0, 0.6667, 0.5007], ["Si", 0.0, 0.1667, 0.5007], ["C", 0.1667, 0.6667, 0.4866], ["C", 0.3333, 0.0, 0.4866], ["C", 0.1667, 0.1667, 0.4866], ["C", 0.3333, 0.5, 0.4866], ["C", 0.5, 0.8333, 0.4866], ["C", 0.5, 0.3333, 0.4866], ["C", 0.6667, 0.6667, 0.4866], ["C", 0.8333, 0.0, 0.4866], ["C", 0.6667, 0.1667, 0.4866], ["C", 0.8333, 0.5, 0.4866], ["C", 0.0, 0.8333, 0.4866], ["C", 0.0, 0.3333, 0.4866], ["Si", 0.1667, 0.6667, 0.4443], ["Si", 0.3333, 0.0, 0.4443], ["Si", 0.1667, 0.1667, 0.4443], ["Si", 0.3333, 0.5, 0.4443], ["Si", 0.5, 0.8333, 0.4443], ["Si", 0.5, 0.3333, 0.4443], ["Si", 0.6667, 0.6667, 0.4443], ["Si", 0.8333, 0.0, 0.4443], ["Si", 0.6667, 0.1667, 0.4443], ["Si", 0.8333, 0.5, 0.4443], ["Si", 0.0, 0.8333, 0.4443], ["Si", 0.0, 0.3333, 0.4443], ["C", 1.0, 0.5, 0.4303], ["C", 0.1667, 0.8333, 0.4303], ["C", 0.0, 0.0, 0.4303], ["C", 0.1667, 0.3333, 0.4303], ["C", 0.3333, 0.6667, 0.4303], ["C", 0.3333, 0.1667, 0.4303], ["C", 0.5, 0.5, 0.4303], ["C", 0.6667, 0.8333, 0.4303], ["C", 0.5, 1.0, 0.4303], ["C", 0.6667, 0.3333, 0.4303], ["C", 0.8333, 0.6667, 0.4303], ["C", 0.8333, 0.1667, 0.4303], ["Si", 1.0, 0.5, 0.388], ["Si", 0.1667, 0.8333, 0.388], ["Si", 0.0, 0.0, 0.388], ["Si", 0.1667, 0.3333, 0.388], ["Si", 0.3333, 0.6667, 0.388], ["Si", 0.3333, 0.1667, 0.388], ["Si", 0.5, 0.5, 0.388], ["Si", 0.6667, 0.8333, 0.388], ["Si", 0.5, 1.0, 0.388], ["Si", 0.6667, 0.3333, 0.388], ["Si", 0.8333, 0.6667, 0.388], ["Si", 0.8333, 0.1667, 0.388], ["C", 0.1667, 0.6667, 0.3738], ["C", 0.3333, 0.0, 0.3738], ["C", 0.1667, 0.1667, 0.3738], ["C", 0.3333, 0.5, 0.3738], ["C", 0.5, 0.8333, 0.3738], ["C", 0.5, 0.3333, 0.3738], ["C", 0.6667, 0.6667, 0.3738], ["C", 0.8333, 0.0, 0.3738], ["C", 0.6667, 0.1667, 0.3738], ["C", 0.8333, 0.5, 0.3738], ["C", 0.0, 0.8333, 0.3738], ["C", 0.0, 0.3333, 0.3738], ["H", 0.1667, 0.6667, 0.3499], ["H", 0.3333, 0.0, 0.3499], ["H", 0.1667, 0.1667, 0.3499], ["H", 0.3333, 0.5, 0.3499], ["H", 0.5, 0.8333, 0.3499], ["H", 0.5, 0.3333, 0.3499], ["H", 0.6667, 0.6667, 0.3499], ["H", 0.8333, 0.0, 0.3499], ["H", 0.6667, 0.1667, 0.3499], ["H", 0.8333, 0.5, 0.3499], ["H", 0.0, 0.8333, 0.3499], ["H", 0.0, 0.3333, 0.3499], ["Si", 0.0023, 0.4996, 0.0012], ["Si", 0.1672, 0.834, 0.0004], ["Si", 0.0023, 0.0051, 0.0006], ["Si", 0.1702, 0.3387, 0.003], ["Si", 0.337, 0.6702, 0.9992], ["Si", 0.3261, 0.1614, 0.0007], ["Si", 0.5015, 0.5042, 0.9981], ["Si", 0.6672, 0.8353, 0.9991], ["Si", 0.5003, 0.0095, 0.0003], ["Si", 0.672, 0.3368, 1.0], ["Si", 0.8364, 0.6676, 0.9997], ["Si", 0.8387, 0.1702, 0.0008], ["C", 0.1675, 0.6666, 0.0134], ["C", 0.3317, 0.9998, 0.0151], ["C", 0.1665, 0.1694, 0.0154], ["C", 0.3375, 0.5039, 0.0146], ["C", 0.5016, 0.8401, 0.0134], ["C", 0.5001, 0.3325, 0.0115], ["C", 0.6697, 0.6677, 0.0135], ["C", 0.8345, 0.0018, 0.0135], ["C", 0.6715, 0.1711, 0.014], ["C", 0.8357, 0.5016, 0.0138], ["C", 0.0, 0.8359, 0.0138], ["C", 0.0016, 0.3359, 0.0159], ["Si", 0.1671, 0.6665, 0.0562], ["Si", 0.3329, 0.9995, 0.0568], ["Si", 0.1666, 0.1668, 0.0571], ["Si", 0.3347, 0.5012, 0.0565], ["Si", 0.5001, 0.8346, 0.0559], ["Si", 0.5, 0.3334, 0.0556], ["Si", 0.6671, 0.6669, 0.0558], ["Si", 0.8332, 0.9999, 0.0562], ["Si", 0.6675, 0.1673, 0.0565], ["Si", 0.8335, 0.5001, 0.0566], ["Si", 0.9995, 0.8338, 0.0563], ["Si", 0.0002, 0.3339, 0.0574], ["C", 0.1667, 0.5, 0.0703], ["C", 0.3333, 0.8333, 0.0703], ["C", 0.1667, 1.0, 0.0703], ["C", 0.3333, 0.3333, 0.0703], ["C", 0.5, 0.6667, 0.0703], ["C", 0.5, 0.1667, 0.0703], ["C", 0.6667, 0.5, 0.0703], ["C", 0.8333, 0.8333, 0.0703], ["C", 0.6667, 1.0, 0.0703], ["C", 0.8333, 0.3333, 0.0703], ["C", 0.0, 0.6667, 0.0703], ["C", 0.0, 0.1667, 0.0703], ["Si", 0.1667, 0.5, 0.1127], ["Si", 0.3333, 0.8333, 0.1127], ["Si", 0.1667, 1.0, 0.1127], ["Si", 0.3333, 0.3333, 0.1127], ["Si", 0.5, 0.6667, 0.1127], ["Si", 0.5, 0.1667, 0.1127], ["Si", 0.6667, 0.5, 0.1127], ["Si", 0.8333, 0.8333, 0.1127], ["Si", 0.6667, 1.0, 0.1127], ["Si", 0.8333, 0.3333, 0.1127], ["Si", 0.0, 0.6667, 0.1127], ["Si", 0.0, 0.1667, 0.1127], ["C", 0.1667, 0.6667, 0.1268], ["C", 0.3333, 0.0, 0.1268], ["C", 0.1667, 0.1667, 0.1268], ["C", 0.3333, 0.5, 0.1268], ["C", 0.5, 0.8333, 0.1268], ["C", 0.5, 0.3333, 0.1268], ["C", 0.6667, 0.6667, 0.1268], ["C", 0.8333, 0.0, 0.1268], ["C", 0.6667, 0.1667, 0.1268], ["C", 0.8333, 0.5, 0.1268], ["C", 0.0, 0.8333, 0.1268], ["C", 0.0, 0.3333, 0.1268], ["Si", 0.1667, 0.6667, 0.1691], ["Si", 0.3333, 0.0, 0.1691], ["Si", 0.1667, 0.1667, 0.1691], ["Si", 0.3333, 0.5, 0.1691], ["Si", 0.5, 0.8333, 0.1691], ["Si", 0.5, 0.3333, 0.1691], ["Si", 0.6667, 0.6667, 0.1691], ["Si", 0.8333, 0.0, 0.1691], ["Si", 0.6667, 0.1667, 0.1691], ["Si", 0.8333, 0.5, 0.1691], ["Si", 0.0, 0.8333, 0.1691], ["Si", 0.0, 0.3333, 0.1691], ["C", 1.0, 0.5, 0.183], ["C", 0.1667, 0.8333, 0.183], ["C", 0.0, 0.0, 0.183], ["C", 0.1667, 0.3333, 0.183], ["C", 0.3333, 0.6667, 0.183], ["C", 0.3333, 0.1667, 0.183], ["C", 0.5, 0.5, 0.183], ["C", 0.6667, 0.8333, 0.183], ["C", 0.5, 1.0, 0.183], ["C", 0.6667, 0.3333, 0.183], ["C", 0.8333, 0.6667, 0.183], ["C", 0.8333, 0.1667, 0.183], ["Si", 1.0, 0.5, 0.2254], ["Si", 0.1667, 0.8333, 0.2254], ["Si", 0.0, 0.0, 0.2254], ["Si", 0.1667, 0.3333, 0.2254], ["Si", 0.3333, 0.6667, 0.2254], ["Si", 0.3333, 0.1667, 0.2254], ["Si", 0.5, 0.5, 0.2254], ["Si", 0.6667, 0.8333, 0.2254], ["Si", 0.5, 1.0, 0.2254], ["Si", 0.6667, 0.3333, 0.2254], ["Si", 0.8333, 0.6667, 0.2254], ["Si", 0.8333, 0.1667, 0.2254], ["C", 0.1667, 0.6667, 0.2395], ["C", 0.3333, 0.0, 0.2395], ["C", 0.1667, 0.1667, 0.2395], ["C", 0.3333, 0.5, 0.2395], ["C", 0.5, 0.8333, 0.2395], ["C", 0.5, 0.3333, 0.2395], ["C", 0.6667, 0.6667, 0.2395], ["C", 0.8333, 0.0, 0.2395], ["C", 0.6667, 0.1667, 0.2395], ["C", 0.8333, 0.5, 0.2395], ["C", 0.0, 0.8333, 0.2395], ["C", 0.0, 0.3333, 0.2395], ["H", 0.1667, 0.6667, 0.2635], ["H", 0.3333, 0.0, 0.2635], ["H", 0.1667, 0.1667, 0.2635], ["H", 0.3333, 0.5, 0.2635], ["H", 0.5, 0.8333, 0.2635], ["H", 0.5, 0.3333, 0.2635], ["H", 0.6667, 0.6667, 0.2635], ["H", 0.8333, 0.0, 0.2635], ["H", 0.6667, 0.1667, 0.2635], ["H", 0.8333, 0.5, 0.2635], ["H", 0.0, 0.8333, 0.2635], ["H", 0.0, 0.3333, 0.2635], ["O", 0.3473, 0.7155, 0.6504], ["Si", 0.3042, 0.7188, 0.6853], ["O", 0.2284, 0.222, 0.918], ["O", 0.0428, 0.3316, 0.9156], ["O", 0.9389, 0.2161, 0.7434], ["O", 0.664, 0.896, 0.7613], ["O", 0.595, 0.2006, 0.8619], ["O", 0.6477, 0.315, 0.6502], ["O", 0.1546, 0.3473, 0.7034], ["O", 0.9169, 0.7672, 0.8631], ["O", 0.725, 0.2676, 0.7416], ["O", 0.5548, 0.9571, 0.8795], ["O", 0.324, 0.8616, 0.7024], ["Al", 0.2923, 0.8155, 0.8434], ["O", 0.4389, 0.3966, 0.8804], ["Si", 0.6636, 0.1279, 0.8836], ["O", 0.6222, 0.5401, 0.8368], ["O", 0.6716, 0.8487, 0.6533], ["Al", 0.0863, 0.3488, 0.7649], ["O", 0.718, 0.488, 0.7141], ["O", 0.152, 0.337, 0.9665], ["Si", 0.5252, 0.7919, 0.8794], ["O", 0.0559, 0.0745, 0.8649], ["O", 0.5016, 0.0278, 0.649], ["Si", 0.0596, 0.4159, 0.6757], ["Si", 0.9742, 0.3756, 0.8866], ["Al", 0.3051, 0.4959, 0.7199], ["O", 0.5646, 0.8787, 0.8143], ["O", 0.8039, 0.6396, 0.6488], ["O", 0.5108, 0.7075, 0.9092], ["O", 0.154, 0.9064, 0.7936], ["Al", 0.9009, 0.478, 0.8083], ["Al", 0.3318, 0.973, 0.7821], ["O", 0.5422, 0.0705, 0.7777], ["Al", 0.079, 0.9327, 0.8739], ["O", 0.7078, 0.0653, 0.7041], ["O", 0.2417, 0.5208, 0.755], ["Si", 0.0185, 0.777, 0.775], ["O", 0.319, 0.0574, 0.7453], ["Al", 0.0568, 0.1718, 0.7205], ["O", 0.291, 0.1351, 0.965], ["Si", 0.5465, 0.9131, 0.7798], ["O", 0.8652, 0.1925, 0.9642], ["Al", 0.8062, 0.6579, 0.8326], ["O", 0.9623, 0.6574, 0.914], ["O", 0.911, 0.3355, 0.6957], ["Si", 0.4578, 0.4294, 0.8437], ["Al", 0.9611, 0.1531, 0.8536], ["O", 0.1798, 0.2339, 0.7537], ["Si", 0.5031, 0.1721, 0.6623], ["O", 0.737, 0.329, 0.7993], ["Si", 0.0122, 0.3288, 0.9501], ["O", 0.4996, 0.0582, 0.9652], ["O", 0.8594, 0.6543, 0.9627], ["Si", 0.3259, 0.0119, 0.7102], ["O", 0.0322, 0.442, 0.7897], ["O", 0.3809, 0.9978, 0.8268], ["O", 0.8355, 0.1886, 0.8769], ["O", 0.9287, 0.8402, 0.7578], ["Al", 0.5034, 0.677, 0.9466], ["O", 0.9905, 0.472, 0.9623], ["O", 0.1676, 0.8255, 0.8672], ["O", 0.973, 0.7731, 0.6944], ["Si", 0.6128, 0.5426, 0.727], ["Al", 0.7982, 0.0213, 0.6766], ["O", 0.0972, 0.551, 0.8791], ["Al", 0.553, 0.6807, 0.6727], ["O", 0.5146, 0.2987, 0.7675], ["O", 0.6579, 0.8252, 0.9633], ["O", 0.8407, 0.1498, 0.6484], ["O", 0.9944, 0.4861, 0.6497], ["O", 0.1944, 0.0241, 0.6952], ["Al", 0.7543, 0.7948, 0.7689], ["O", 0.9014, 0.6466, 0.798], ["O", 0.0966, 0.9486, 0.9176], ["Si", 0.7137, 0.8901, 0.8279], ["O", 0.503, 0.522, 0.9622], ["Al", 0.2191, 0.532, 0.8487], ["O", 0.3622, 0.1763, 0.6488], ["O", 0.3682, 0.717, 0.8622], ["O", 0.8368, 0.0564, 0.8261], ["O", 0.4307, 0.4238, 0.7252], ["Si", 0.8113, 0.2164, 0.7203], ["Al", 0.8608, 0.4998, 0.9367], ["Si", 0.1595, 0.0885, 0.9412], ["O", 0.092, 0.6946, 0.7584], ["O", 0.3491, 0.67, 0.9634], ["O", 0.1458, 0.3661, 0.6506], ["O", 0.6924, 0.3424, 0.9612], ["Al", 0.3572, 0.2556, 0.749], ["O", 0.0024, 0.9744, 0.6494], ["Al", 0.8072, 0.6273, 0.6872], ["O", 0.2072, 0.658, 0.8196], ["Si", 0.5736, 0.1907, 0.9416], ["O", 0.7673, 0.7936, 0.8094], ["O", 0.6329, 0.6187, 0.7583], ["Si", 0.3709, 0.2513, 0.8993], ["Si", 0.0701, 0.9035, 0.6727], ["O", 0.1568, 0.5755, 0.6939], ["O", 0.6641, 0.6708, 0.7], ["O", 0.0589, 0.3458, 0.8551], ["Si", 0.6367, 0.2531, 0.7715], ["O", 0.1579, 0.8489, 0.6499], ["O", 0.8496, 0.3969, 0.9052], ["Si", 0.4358, 0.146, 0.8473], ["O", 0.4852, 0.2492, 0.923], ["O", 0.3686, 0.8224, 0.7737], ["Al", 0.196, 0.636, 0.7784], ["O", 0.0149, 0.0158, 0.9632], ["O", 0.4234, 0.2696, 0.829], ["Al", 0.9987, 0.6501, 0.874], ["O", 0.4186, 0.6672, 0.6999], ["O", 0.4762, 0.1497, 0.698], ["O", 0.8859, 0.5284, 0.8452], ["O", 0.4917, 0.5303, 0.6501], ["O", 0.6551, 0.1421, 0.9192], ["O", 0.3375, 0.4724, 0.8348], ["O", 0.9386, 0.0341, 0.6987], ["Al", 0.0171, 0.7907, 0.9405], ["O", 0.1584, 0.831, 0.9645], ["O", 0.3273, 0.1109, 0.8766], ["O", 0.6636, 0.8117, 0.8602]]}, "structure_after_r2scan": {"lattice_angstrom": [[9.228, 5.328, 0.0], [-9.228, 5.328, 0.0], [0.0, 0.0, 44.677]], "sites_fractional": [["Si", 0.9961, 0.4951, 0.6137], ["Si", 0.1631, 0.8341, 0.6129], ["Si", 0.0008, 0.9944, 0.613], ["Si", 0.1602, 0.3384, 0.6145], ["Si", 0.3323, 0.6729, 0.6136], ["Si", 0.3354, 0.1697, 0.6125], ["Si", 0.4967, 0.504, 0.6138], ["Si", 0.6689, 0.8359, 0.6138], ["Si", 0.4996, 0.0033, 0.6122], ["Si", 0.6656, 0.3327, 0.6131], ["Si", 0.827, 0.6603, 0.613], ["Si", 0.8339, 0.163, 0.6131], ["C", 0.1641, 0.6667, 0.6003], ["C", 0.331, 0.9999, 0.5986], ["C", 0.1659, 0.1695, 0.6014], ["C", 0.3296, 0.5029, 0.6002], ["C", 0.5017, 0.8362, 0.6002], ["C", 0.5004, 0.338, 0.5993], ["C", 0.6643, 0.6684, 0.5994], ["C", 0.8346, 0.9969, 0.5993], ["C", 0.6677, 0.1671, 0.5989], ["C", 0.8317, 0.4973, 0.5994], ["C", 0.9961, 0.8283, 0.5985], ["C", 0.996, 0.3312, 0.5984], ["Si", 0.166, 0.6664, 0.5575], ["Si", 0.3328, 0.9998, 0.5568], ["Si", 0.1664, 0.1675, 0.5577], ["Si", 0.3323, 0.5005, 0.5575], ["Si", 0.5006, 0.8338, 0.5572], ["Si", 0.5004, 0.3347, 0.5571], ["Si", 0.6663, 0.6674, 0.5572], ["Si", 0.8334, 0.9988, 0.5571], ["Si", 0.6674, 0.1672, 0.557], ["Si", 0.833, 0.499, 0.5572], ["Si", 0.9989, 0.832, 0.5568], ["Si", 0.9991, 0.3329, 0.5569], ["C", 0.1667, 0.5, 0.5431], ["C", 0.3333, 0.8333, 0.5431], ["C", 0.1667, 1.0, 0.5431], ["C", 0.3333, 0.3333, 0.5431], ["C", 0.5, 0.6667, 0.5431], ["C", 0.5, 0.1667, 0.5431], ["C", 0.6667, 0.5, 0.5431], ["C", 0.8333, 0.8333, 0.5431], ["C", 0.6667, 1.0, 0.5431], ["C", 0.8333, 0.3333, 0.5431], ["C", 0.0, 0.6667, 0.5431], ["C", 0.0, 0.1667, 0.5431], ["Si", 0.1667, 0.5, 0.5007], ["Si", 0.3333, 0.8333, 0.5007], ["Si", 0.1667, 1.0, 0.5007], ["Si", 0.3333, 0.3333, 0.5007], ["Si", 0.5, 0.6667, 0.5007], ["Si", 0.5, 0.1667, 0.5007], ["Si", 0.6667, 0.5, 0.5007], ["Si", 0.8333, 0.8333, 0.5007], ["Si", 0.6667, 1.0, 0.5007], ["Si", 0.8333, 0.3333, 0.5007], ["Si", 0.0, 0.6667, 0.5007], ["Si", 0.0, 0.1667, 0.5007], ["C", 0.1667, 0.6667, 0.4866], ["C", 0.3333, 0.0, 0.4866], ["C", 0.1667, 0.1667, 0.4866], ["C", 0.3333, 0.5, 0.4866], ["C", 0.5, 0.8333, 0.4866], ["C", 0.5, 0.3333, 0.4866], ["C", 0.6667, 0.6667, 0.4866], ["C", 0.8333, 0.0, 0.4866], ["C", 0.6667, 0.1667, 0.4866], ["C", 0.8333, 0.5, 0.4866], ["C", 0.0, 0.8333, 0.4866], ["C", 0.0, 0.3333, 0.4866], ["Si", 0.1667, 0.6667, 0.4443], ["Si", 0.3333, 0.0, 0.4443], ["Si", 0.1667, 0.1667, 0.4443], ["Si", 0.3333, 0.5, 0.4443], ["Si", 0.5, 0.8333, 0.4443], ["Si", 0.5, 0.3333, 0.4443], ["Si", 0.6667, 0.6667, 0.4443], ["Si", 0.8333, 0.0, 0.4443], ["Si", 0.6667, 0.1667, 0.4443], ["Si", 0.8333, 0.5, 0.4443], ["Si", 0.0, 0.8333, 0.4443], ["Si", 0.0, 0.3333, 0.4443], ["C", 1.0, 0.5, 0.4303], ["C", 0.1667, 0.8333, 0.4303], ["C", 0.0, 0.0, 0.4303], ["C", 0.1667, 0.3333, 0.4303], ["C", 0.3333, 0.6667, 0.4303], ["C", 0.3333, 0.1667, 0.4303], ["C", 0.5, 0.5, 0.4303], ["C", 0.6667, 0.8333, 0.4303], ["C", 0.5, 1.0, 0.4303], ["C", 0.6667, 0.3333, 0.4303], ["C", 0.8333, 0.6667, 0.4303], ["C", 0.8333, 0.1667, 0.4303], ["Si", 1.0, 0.5, 0.388], ["Si", 0.1667, 0.8333, 0.388], ["Si", 0.0, 0.0, 0.388], ["Si", 0.1667, 0.3333, 0.388], ["Si", 0.3333, 0.6667, 0.388], ["Si", 0.3333, 0.1667, 0.388], ["Si", 0.5, 0.5, 0.388], ["Si", 0.6667, 0.8333, 0.388], ["Si", 0.5, 1.0, 0.388], ["Si", 0.6667, 0.3333, 0.388], ["Si", 0.8333, 0.6667, 0.388], ["Si", 0.8333, 0.1667, 0.388], ["C", 0.1667, 0.6667, 0.3738], ["C", 0.3333, 0.0, 0.3738], ["C", 0.1667, 0.1667, 0.3738], ["C", 0.3333, 0.5, 0.3738], ["C", 0.5, 0.8333, 0.3738], ["C", 0.5, 0.3333, 0.3738], ["C", 0.6667, 0.6667, 0.3738], ["C", 0.8333, 0.0, 0.3738], ["C", 0.6667, 0.1667, 0.3738], ["C", 0.8333, 0.5, 0.3738], ["C", 0.0, 0.8333, 0.3738], ["C", 0.0, 0.3333, 0.3738], ["H", 0.1667, 0.6667, 0.3499], ["H", 0.3333, 0.0, 0.3499], ["H", 0.1667, 0.1667, 0.3499], ["H", 0.3333, 0.5, 0.3499], ["H", 0.5, 0.8333, 0.3499], ["H", 0.5, 0.3333, 0.3499], ["H", 0.6667, 0.6667, 0.3499], ["H", 0.8333, 0.0, 0.3499], ["H", 0.6667, 0.1667, 0.3499], ["H", 0.8333, 0.5, 0.3499], ["H", 0.0, 0.8333, 0.3499], ["H", 0.0, 0.3333, 0.3499], ["Si", 0.0022, 0.497, 0.0011], ["Si", 0.1672, 0.8315, 0.0003], ["Si", 0.0018, 0.0029, 0.0004], ["Si", 0.1703, 0.3364, 0.0029], ["Si", 0.3368, 0.6681, 0.9991], ["Si", 0.3257, 0.1589, 0.0005], ["Si", 0.501, 0.5017, 0.9982], ["Si", 0.6667, 0.8329, 0.9991], ["Si", 0.4999, 0.0062, 0.0005], ["Si", 0.6709, 0.3337, 0.9998], ["Si", 0.836, 0.6651, 0.9994], ["Si", 0.838, 0.1674, 0.0009], ["C", 0.1672, 0.6645, 0.0134], ["C", 0.3317, 0.9977, 0.015], ["C", 0.1665, 0.1675, 0.0152], ["C", 0.3369, 0.5018, 0.0147], ["C", 0.5014, 0.838, 0.0135], ["C", 0.4998, 0.3304, 0.0113], ["C", 0.6697, 0.6658, 0.0134], ["C", 0.834, 0.9994, 0.0135], ["C", 0.671, 0.169, 0.0139], ["C", 0.8352, 0.4989, 0.0135], ["C", 0.0, 0.834, 0.0136], ["C", 0.0015, 0.3338, 0.0158], ["Si", 0.167, 0.666, 0.0561], ["Si", 0.3327, 0.999, 0.0566], ["Si", 0.1665, 0.1665, 0.0569], ["Si", 0.3345, 0.5008, 0.0564], ["Si", 0.5, 0.8343, 0.0558], ["Si", 0.4998, 0.3328, 0.0554], ["Si", 0.6673, 0.6666, 0.0557], ["Si", 0.8331, 0.9994, 0.0561], ["Si", 0.6675, 0.167, 0.0564], ["Si", 0.8334, 0.4996, 0.0563], ["Si", 0.9994, 0.8335, 0.0561], ["Si", 0.0001, 0.3337, 0.0572], ["C", 0.1667, 0.5, 0.0703], ["C", 0.3333, 0.8333, 0.0703], ["C", 0.1667, 1.0, 0.0703], ["C", 0.3333, 0.3333, 0.0703], ["C", 0.5, 0.6667, 0.0703], ["C", 0.5, 0.1667, 0.0703], ["C", 0.6667, 0.5, 0.0703], ["C", 0.8333, 0.8333, 0.0703], ["C", 0.6667, 1.0, 0.0703], ["C", 0.8333, 0.3333, 0.0703], ["C", 0.0, 0.6667, 0.0703], ["C", 0.0, 0.1667, 0.0703], ["Si", 0.1667, 0.5, 0.1127], ["Si", 0.3333, 0.8333, 0.1127], ["Si", 0.1667, 1.0, 0.1127], ["Si", 0.3333, 0.3333, 0.1127], ["Si", 0.5, 0.6667, 0.1127], ["Si", 0.5, 0.1667, 0.1127], ["Si", 0.6667, 0.5, 0.1127], ["Si", 0.8333, 0.8333, 0.1127], ["Si", 0.6667, 1.0, 0.1127], ["Si", 0.8333, 0.3333, 0.1127], ["Si", 0.0, 0.6667, 0.1127], ["Si", 0.0, 0.1667, 0.1127], ["C", 0.1667, 0.6667, 0.1268], ["C", 0.3333, 0.0, 0.1268], ["C", 0.1667, 0.1667, 0.1268], ["C", 0.3333, 0.5, 0.1268], ["C", 0.5, 0.8333, 0.1268], ["C", 0.5, 0.3333, 0.1268], ["C", 0.6667, 0.6667, 0.1268], ["C", 0.8333, 0.0, 0.1268], ["C", 0.6667, 0.1667, 0.1268], ["C", 0.8333, 0.5, 0.1268], ["C", 0.0, 0.8333, 0.1268], ["C", 0.0, 0.3333, 0.1268], ["Si", 0.1667, 0.6667, 0.1691], ["Si", 0.3333, 0.0, 0.1691], ["Si", 0.1667, 0.1667, 0.1691], ["Si", 0.3333, 0.5, 0.1691], ["Si", 0.5, 0.8333, 0.1691], ["Si", 0.5, 0.3333, 0.1691], ["Si", 0.6667, 0.6667, 0.1691], ["Si", 0.8333, 0.0, 0.1691], ["Si", 0.6667, 0.1667, 0.1691], ["Si", 0.8333, 0.5, 0.1691], ["Si", 0.0, 0.8333, 0.1691], ["Si", 0.0, 0.3333, 0.1691], ["C", 1.0, 0.5, 0.183], ["C", 0.1667, 0.8333, 0.183], ["C", 0.0, 0.0, 0.183], ["C", 0.1667, 0.3333, 0.183], ["C", 0.3333, 0.6667, 0.183], ["C", 0.3333, 0.1667, 0.183], ["C", 0.5, 0.5, 0.183], ["C", 0.6667, 0.8333, 0.183], ["C", 0.5, 1.0, 0.183], ["C", 0.6667, 0.3333, 0.183], ["C", 0.8333, 0.6667, 0.183], ["C", 0.8333, 0.1667, 0.183], ["Si", 1.0, 0.5, 0.2254], ["Si", 0.1667, 0.8333, 0.2254], ["Si", 0.0, 0.0, 0.2254], ["Si", 0.1667, 0.3333, 0.2254], ["Si", 0.3333, 0.6667, 0.2254], ["Si", 0.3333, 0.1667, 0.2254], ["Si", 0.5, 0.5, 0.2254], ["Si", 0.6667, 0.8333, 0.2254], ["Si", 0.5, 1.0, 0.2254], ["Si", 0.6667, 0.3333, 0.2254], ["Si", 0.8333, 0.6667, 0.2254], ["Si", 0.8333, 0.1667, 0.2254], ["C", 0.1667, 0.6667, 0.2395], ["C", 0.3333, 0.0, 0.2395], ["C", 0.1667, 0.1667, 0.2395], ["C", 0.3333, 0.5, 0.2395], ["C", 0.5, 0.8333, 0.2395], ["C", 0.5, 0.3333, 0.2395], ["C", 0.6667, 0.6667, 0.2395], ["C", 0.8333, 0.0, 0.2395], ["C", 0.6667, 0.1667, 0.2395], ["C", 0.8333, 0.5, 0.2395], ["C", 0.0, 0.8333, 0.2395], ["C", 0.0, 0.3333, 0.2395], ["H", 0.1667, 0.6667, 0.2635], ["H", 0.3333, 0.0, 0.2635], ["H", 0.1667, 0.1667, 0.2635], ["H", 0.3333, 0.5, 0.2635], ["H", 0.5, 0.8333, 0.2635], ["H", 0.5, 0.3333, 0.2635], ["H", 0.6667, 0.6667, 0.2635], ["H", 0.8333, 0.0, 0.2635], ["H", 0.6667, 0.1667, 0.2635], ["H", 0.8333, 0.5, 0.2635], ["H", 0.0, 0.8333, 0.2635], ["H", 0.0, 0.3333, 0.2635], ["O", 0.3478, 0.7066, 0.6506], ["Si", 0.3055, 0.7058, 0.6854], ["O", 0.2259, 0.2085, 0.9173], ["O", 0.0402, 0.3185, 0.9157], ["O", 0.9428, 0.203, 0.7433], ["O", 0.6643, 0.8725, 0.7607], ["O", 0.5938, 0.1864, 0.8616], ["O", 0.6459, 0.3112, 0.6502], ["O", 0.1587, 0.3337, 0.7033], ["O", 0.9146, 0.7477, 0.8628], ["O", 0.7288, 0.2549, 0.7421], ["O", 0.5565, 0.9435, 0.8791], ["O", 0.3266, 0.85, 0.7022], ["Al", 0.2912, 0.7992, 0.8435], ["O", 0.437, 0.3807, 0.8796], ["Si", 0.6624, 0.1144, 0.8835], ["O", 0.6218, 0.5206, 0.836], ["O", 0.6719, 0.8411, 0.6533], ["Al", 0.0906, 0.3303, 0.7654], ["O", 0.721, 0.4729, 0.7126], ["O", 0.153, 0.3348, 0.9664], ["Si", 0.5257, 0.7777, 0.8793], ["O", 0.0528, 0.0558, 0.8643], ["O", 0.5004, 0.0239, 0.6489], ["Si", 0.0578, 0.4082, 0.675], ["Si", 0.9736, 0.3615, 0.8865], ["Al", 0.3084, 0.4799, 0.7199], ["O", 0.5657, 0.8581, 0.8136], ["O", 0.8036, 0.6368, 0.6484], ["O", 0.5123, 0.6956, 0.9093], ["O", 0.1564, 0.8826, 0.7931], ["Al", 0.9015, 0.4567, 0.8085], ["Al", 0.3336, 0.9528, 0.7812], ["O", 0.5438, 0.0495, 0.7771], ["Al", 0.075, 0.9145, 0.874], ["O", 0.7099, 0.0549, 0.7042], ["O", 0.2451, 0.5026, 0.7553], ["Si", 0.0196, 0.7542, 0.7747], ["O", 0.3198, 0.0389, 0.7452], ["Al", 0.0603, 0.159, 0.7199], ["O", 0.2888, 0.1278, 0.9648], ["Si", 0.5479, 0.8918, 0.7791], ["O", 0.8647, 0.1877, 0.9643], ["Al", 0.8064, 0.6375, 0.8322], ["O", 0.9642, 0.6445, 0.9139], ["O", 0.9135, 0.3246, 0.696], ["Si", 0.457, 0.4124, 0.843], ["Al", 0.9595, 0.1369, 0.8535], ["O", 0.1825, 0.2168, 0.7537], ["Si", 0.5018, 0.1675, 0.6623], ["O", 0.7383, 0.3057, 0.7999], ["Si", 0.0119, 0.3225, 0.9503], ["O", 0.4995, 0.0518, 0.9652], ["O", 0.8589, 0.6494, 0.9623], ["Si", 0.3263, 0.9992, 0.7097], ["O", 0.0353, 0.4226, 0.7902], ["O", 0.3815, 0.9813, 0.8269], ["O", 0.8344, 0.1755, 0.8765], ["O", 0.9311, 0.8193, 0.7578], ["Al", 0.5029, 0.6728, 0.947], ["O", 0.9904, 0.4665, 0.962], ["O", 0.1662, 0.81, 0.867], ["O", 0.9723, 0.7643, 0.694], ["Si", 0.616, 0.5255, 0.7265], ["Al", 0.8, 0.0131, 0.6762], ["O", 0.0975, 0.5357, 0.8787], ["Al", 0.5569, 0.6719, 0.6728], ["O", 0.5145, 0.2766, 0.7681], ["O", 0.6564, 0.8223, 0.9633], ["O", 0.8402, 0.1434, 0.6486], ["O", 0.9913, 0.4797, 0.6499], ["O", 0.1947, 0.0138, 0.6953], ["Al", 0.757, 0.7743, 0.7688], ["O", 0.9015, 0.6246, 0.7977], ["O", 0.0911, 0.9356, 0.9176], ["Si", 0.7144, 0.8711, 0.8277], ["O", 0.5023, 0.5184, 0.9623], ["Al", 0.22, 0.5164, 0.8484], ["O", 0.3614, 0.1721, 0.6488], ["O", 0.3684, 0.7018, 0.8623], ["O", 0.836, 0.0384, 0.826], ["O", 0.4339, 0.4065, 0.7252], ["Si", 0.815, 0.2051, 0.7205], ["Al", 0.8584, 0.4877, 0.9364], ["Si", 0.1563, 0.0772, 0.941], ["O", 0.0913, 0.6705, 0.7579], ["O", 0.3493, 0.6678, 0.9634], ["O", 0.1449, 0.3609, 0.6503], ["O", 0.692, 0.3359, 0.9606], ["Al", 0.3599, 0.2383, 0.7491], ["O", 0.0037, 0.9705, 0.6493], ["Al", 0.8092, 0.6156, 0.6863], ["O", 0.2091, 0.6422, 0.8195], ["Si", 0.5741, 0.1821, 0.9414], ["O", 0.7689, 0.775, 0.8093], ["O", 0.6383, 0.5972, 0.7583], ["Si", 0.3686, 0.2365, 0.899], ["Si", 0.0688, 0.8961, 0.6724], ["O", 0.1571, 0.564, 0.6938], ["O", 0.6637, 0.6556, 0.7001], ["O", 0.0606, 0.3294, 0.8554], ["Si", 0.6381, 0.2329, 0.772], ["O", 0.1566, 0.843, 0.6496], ["O", 0.8489, 0.3848, 0.9048], ["Si", 0.4337, 0.129, 0.8472], ["O", 0.4846, 0.2385, 0.9226], ["O", 0.37, 0.8017, 0.773], ["Al", 0.1975, 0.6163, 0.7785], ["O", 0.0135, 0.0138, 0.963], ["O", 0.4194, 0.2512, 0.8287], ["Al", 0.9976, 0.6332, 0.874], ["O", 0.4189, 0.6532, 0.7], ["O", 0.4746, 0.1412, 0.698], ["O", 0.886, 0.5095, 0.8452], ["O", 0.4922, 0.5236, 0.6498], ["O", 0.653, 0.1302, 0.919], ["O", 0.3383, 0.4574, 0.834], ["O", 0.9381, 0.0217, 0.6986], ["Al", 0.0171, 0.7778, 0.9403], ["O", 0.159, 0.8258, 0.9643], ["O", 0.326, 0.0954, 0.8766], ["O", 0.6631, 0.7947, 0.8602]]}, "definitions": "The barrier for holes is the channel's valence edge less the insulator's, and that for electrons is the insulator's conduction edge less the channel's. By our own rule, the glass's valence edge passes over one filled level for every 20 anions, which in oxides usually puts it 0.2 to 0.7 eV under the highest, and with nitrogen can put it further. Its conduction edge passes over up to as many empty levels that are spread over fewer than ten atoms.", "run_times": ["r²SCAN and HSE06 on the channel's crystal (8 atoms): 8 s on 16 vCPUs (Intel Xeon).", "melt, quench and vibrations of the glass with PET-MAD, 6 runs (121 atoms): 1,973 to 2,787 s each on 4 vCPUs (AMD EPYC).", "r²SCAN relaxation of the glass in the DFT code, 6 runs (121 atoms): 88 to 274 s each on 16 vCPUs (AMD EPYC).", "levels of the glass in the DFT code, once with HSE06 and twice with dielectric-dependent PBE0, 6 runs (121 atoms): 221 to 248 s each on 16 vCPUs (AMD EPYC).", "melt and quench of the insulator on the channel with PET-MAD, 10 runs (290 atoms): 1,175 to 1,760 s each on 16 vCPUs (AMD EPYC).", "r²SCAN relaxation of the stack in the DFT code, 10 runs (386 atoms): 161 to 604 s each on 16 vCPUs (AMD EPYC, Intel Xeon)."]}